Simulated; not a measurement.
{"property": "capture of carriers at a defect's level", "host": "α-quartz SiO₂", "formula": "SiO2", "space_group": "P3_221", "defect": "As on a site of Si next to Mg on a site of Si", "symbol": "As_Si–Mg_Si", "level": "(-2/-3)", "series": ["Capture at the levels of As_Si–Mg_Si in α-quartz SiO₂", "Capture at the (-2/-3) level of As_Si in α-quartz SiO₂, alone and with a neighbouring defect", "Capture at the (-2/-3) level of Mg_Si in α-quartz SiO₂, alone and with a neighbouring defect"], "method": "Every value is calculated by DFT, and not measured, in our plane-wave PAW DFT code. Each is under its method's name: the screened hybrid HSE06; DD-r²SCAN, which is r²SCAN with a share of 1/ε∞ = 0.417 of unscreened exact exchange; the middle-range hybrid HISS; or plain r²SCAN, whose gap is too narrow. The cell has 144 sites, on r²SCAN's lattice, with one mean-value k-point and smooth cutoffs centred on 510 eV (HSE06 and HISS) and 540 eV (DD-r²SCAN and r²SCAN). Each charge's start came from a search of many sites, shapes and spins in r²SCAN and HSE06, on an earlier build. HSE06 relaxed those starts. To find two states that a downhill path joins, one charge's structure is then given the other charge and relaxed. Each method relaxed both states at those spins, and followed each along the line through the minima, with closed shells kept unpolarised. Lower electronic states were searched for at both minima's structures, and not at the other points. The points take a looser SCF tolerance than the default, which moved a test's energy by under 0.2 meV. Where the carrier leaves its orbital on the defect, the difference of the two curves is extended as a straight line. Levels have Kumagai and Oba's correction (Phys. Rev. B 89, 195205), and count from that method's own band edges. The ions beyond the cell are added, as a second vibration that a point charge displaces, to the relaxation energies, Huang–Rhys factors, light, barriers and cross-sections. Cross-sections follow Alkauskas, Yan and Van de Walle (Phys. Rev. B 90, 075202), on each method's anharmonic curves. All take HSE06's electron–phonon coupling with the bands within 26 meV of the edge, uncorrected for the cell's charge, and a point charge's Sommerfeld factor at HSE06's harmonic mean mass. That analysis is by our own code. There is no spin–orbit coupling, dispersion term, vibrational entropy or narrowing of the gap by vibrations.", "lab_check": {"result": "This kind missed most of the marks that were set before it was compared with measurements. Only its levels passed. The figures are HSE06's, mostly for Si, Ge and GaN, and no gate oxide or silicon nitride was checked.", "levels": "Passed in HSE06 and DD-r²SCAN, and missed in the other two. 55 of 57 were found, and missed by 0.13 eV on average (10% of the gap), and by up to 0.67. DD-r²SCAN's missed by 0.13, HISS's by 0.18 and r²SCAN's by 0.28. Differences within a host missed by 0.14 eV, which is 90% of their mean size, though those over 0.2 eV had the right sign in 93% of pairs. The only three in oxides (Ga₂O₃ and ZnO) were all about 0.4 eV too shallow (34 to 71% of their depth). HSE06's gaps of GaN and AlN are 8% too narrow, and the other hybrids' 5 to 16% too wide. Oxides' gaps may be further off.", "relaxation_energies": "Missed. 20 were too large by 0.17 eV on average (53% of the measured mean), as an offset and not a factor, and the other hybrids' were larger still. In GaN about 0.07 eV of that comes from how the measured ones are defined. Changes within a host were good to 28%, and those over 0.1 eV had the right sign in 96% of pairs. Ten phonon energies were 37% too low, largely as they leave out the ions beyond the cell.", "light": "Missed. All 16 energies were too low, by 0.45 eV on average (17%; DD-r²SCAN's missed by 12% and HISS's by 11%) and by up to 1.3 in ZnO, though changes over 0.2 eV within a host all had the right sign. Ten widths in GaN were within 11% on average, but their order was unreliable.", "cross_sections": "Missed badly. 30 of 44 got a value. The 16 that release under three times their relaxation energy were off by a median factor of 10, and by up to 10⁵. The other 14 were off by a median factor of about 6,000, and by up to 10¹⁰ or more, nearly all too low, as were all 7 at attractive centres.", "barriers": "Missed. The cross-sections' own had a value for only 11, which missed by 0.02 eV on average, or as much as their size. Of the 16 classical barriers on the curves, 8 were under 0.1 eV, and the rest were 0.12 to 2.3 eV. So a high barrier or a small cross-section here doesn't show that the real capture is slow."}, "known_error": "A random sample, of 69 levels of 25 defects, was repeated in HSE06 in a cell about twice as large, at one k-point. In gaps over 2 eV the levels moved by 0.3% of the gap on average, the relaxation energies by 1.5% of their mean and the barriers by 5% of theirs. In narrower gaps those were 1.3%, 7% and 27%, the last mostly in a few cases. Cross-sections typically moved under twofold, but at worst by over 10⁵ (in Ge). By the later, fuller set of those repeats, about one in nine distances between the minima, and one in seven Huang–Rhys factors, moved by 10% or more. Searching 26 crossings in all coordinates changed their barriers by about 20% of their mean, and lowered 5 by over 0.1 eV. In a small cell, VASP's HSE06 repeated 172 sums of the two relaxation energies to 0.3% of their mean in the wider gaps, and to 0.5% in the narrower. In one more it ended in another electronic state, and was 55% higher. A barrier that rests on an extended curve is rough. Searching 61 defects again, with three times the random moves, found a lower state at 7 of their 183 stable charges (4%).", "definitions": "Q is the mass-weighted distance along the straight line from the higher charge's minimum (x = 0) to the lower's (x = 1). A charge's relaxation energy is its energy at the other's structure above its own minimum. Its phonon energy is from the cell's curvature along Q about that minimum, and its Huang–Rhys factor counts the phonons in its relaxation. A barrier on the curves is the least classical energy at which the two states meet, with the carrier at its band's edge. Tunnelling or a crossing off the line can make a real activation energy far lower, and a repulsive centre's field adds to it. Marcus's is (released − λ)²/4λ, for the mean relaxation energy λ, where the two are within twofold. A capture is inverted if it releases more than the final charge's relaxation energy. Light's energies are vertical ones, between the level and that band's edge. They're given where they lie in the gap and both charges keep the carrier on the defect, and don't show that it glows. A width is at half height, for a Gaussian. It takes one vibration along the line for all those in the cell, and so is narrower than they would give wherever soft and stiff ones both take part. A cross-section is for direct capture by many phonons alone, into one final structure, and is the coefficient over √(3kT/m), with the density-of-states mass. It leaves out capture through excited or hydrogen-like states, other vibrations, Auger capture and light, so a real one can be far larger. The carrier is taken to be in its band, though many oxides trap holes by themselves. A host's atom between the sites, with an empty site beside it, has sometimes just swung aside by about 1 Å, with its bonds whole. A small v is a vacancy.", "notes_with_values_in_HSE06_unless_they_name_another_method": ["Some of these results are doubtful; see the notes after them."], "band_gap_eV": {"HSE06": 7.82, "DD-r²SCAN": 10.58, "HISS": 8.97, "r²SCAN": 6.61}, "level_above_valence_band_eV": {"HSE06": 6.29, "DD-r²SCAN": 8.2, "HISS": 7.05, "r²SCAN": 5.39}, "distance_between_the_minima_u½Å": {"HSE06": 3.95, "DD-r²SCAN": 4.16, "HISS": 4.13, "r²SCAN": 3.95}, "longest_move_of_an_atom_Å": {"HSE06": 0.37, "DD-r²SCAN": 0.37, "HISS": 0.36, "r²SCAN": 0.37}, "part_of_each_relaxation_energy_from_ions_beyond_the_cell_eV": 0.33, "states": [{"charge": -2, "net_spin_μB": 1, "structure_in_HSE06": "One Mg lies on a 4-fold site of Si, with 4 O at 1.89 to 1.92 Å. One As lies 0.38 Å from a 4-fold site of Si, with 4 O at 1.64 to 1.90 Å. Those two atoms are 3.27 Å apart.", "relaxation_energy_eV": {"HSE06": 1.69, "DD-r²SCAN": 1.89, "HISS": 1.87, "r²SCAN": 1.6}, "phonon_energy_meV": {"HSE06": 29, "DD-r²SCAN": 30, "HISS": 30, "r²SCAN": 28}, "Huang_Rhys_factor": {"HSE06": 50.0, "DD-r²SCAN": 55.0, "HISS": 54.0, "r²SCAN": 49.0}}, {"charge": -3, "net_spin_μB": 0, "structure_in_HSE06": "One Mg lies 0.34 Å from a 4-fold site of Si, with 4 O at 1.90 to 1.91 Å. One As lies 0.57 Å from a 4-fold site of Si, with 4 O at 1.67 to 2.19 Å. Those two atoms are 3.30 Å apart.", "relaxation_energy_eV": {"HSE06": 1.91, "DD-r²SCAN": 2.11, "HISS": 2.1, "r²SCAN": 1.81}, "phonon_energy_meV": {"HSE06": 28, "DD-r²SCAN": 28, "HISS": 28, "r²SCAN": 28}, "Huang_Rhys_factor": {"HSE06": 58.0, "DD-r²SCAN": 66.0, "HISS": 65.0, "r²SCAN": 56.0}}], "electron_capture": {"reaction": "As_Si–Mg_Si(-2) + e⁻ → As_Si–Mg_Si(-3)", "centre": "repulsive", "energy_released_eV": {"HSE06": 1.53, "DD-r²SCAN": 2.38, "HISS": 1.93, "r²SCAN": 1.21}, "barrier_on_the_curves_eV": {"HSE06": 0.02, "DD-r²SCAN": 0.01, "HISS": 0.0, "r²SCAN": 0.05}, "Marcus's_barrier_eV": {"HSE06": 0.01, "DD-r²SCAN": 0.02, "HISS": 0.0, "r²SCAN": 0.04}, "emitted_light_eV": {"DD-r²SCAN": 0.27}, "absorbed_light_that_frees_the_carrier_eV": {"HSE06": 3.22, "DD-r²SCAN": 4.27, "HISS": 3.79, "r²SCAN": 2.81}, "doubts_on_the_cross_section": "A point charge overstates the repulsion of so heavy or weakly screened a carrier.", "direct_multiphonon_cross_section_at_300_K_cm²": {"HSE06": 1.7e-22, "DD-r²SCAN": 2.9e-22, "HISS": 3e-22, "r²SCAN": 5.7e-23}, "its_range_among_the_hybrids_in_decades": 0.2, "in_HSE06": {"coupling_eV_per_u½Å": 0.038, "coupling_taken_at": "As_Si–Mg_Si(-3)", "Sommerfeld_factor_at_300_K": 1.3e-08, "coefficient_at_300_K_cm³_per_s": 2.8e-15, "cross_section_cm²": {"150 K": "under 1e-24", "450 K": 2e-21}, "its_activation_energy_near_300_K_eV": 0.17}}, "hole_capture": {"reaction": "As_Si–Mg_Si(-3) + h⁺ → As_Si–Mg_Si(-2)", "centre": "attractive", "energy_released_eV": {"HSE06": 6.29, "DD-r²SCAN": 8.2, "HISS": 7.05, "r²SCAN": 5.39}, "barrier_rests_on_an_extended_curve_in": "HSE06, HISS and r²SCAN", "barrier_on_the_curves_eV": {"HSE06": "over 2.5", "DD-r²SCAN": "over 2.5", "HISS": "over 2.5", "r²SCAN": "over 2.5"}, "Marcus's_barrier_eV": {"HSE06": "over 2.5", "DD-r²SCAN": "over 2.5", "HISS": "over 2.5", "r²SCAN": 1.99}, "emitted_light_eV": {"HSE06": 4.6, "DD-r²SCAN": 6.31, "HISS": 5.18, "r²SCAN": 3.8}, "its_width_at_0_K_eV": {"HSE06": 0.63, "DD-r²SCAN": 0.65, "HISS": 0.65, "r²SCAN": 0.61}, "absorbed_light_that_frees_the_carrier_eV": {"DD-r²SCAN": 10.31}, "doubts_on_the_cross_section": "In HSE06 the capture releases over three times its relaxation energy, where one vibration gives far too little, and other routes usually take over. An attractive centre often captures much faster through its hydrogen-like states.", "direct_multiphonon_cross_section_at_300_K_cm²": {"HSE06": "under 1e-24", "DD-r²SCAN": "under 1e-24", "HISS": "under 1e-24", "r²SCAN": "under 1e-24"}, "in_HSE06": {"coupling_eV_per_u½Å": 0.0096, "coupling_taken_at": "As_Si–Mg_Si(-3)", "Sommerfeld_factor_at_300_K": 190.0}}, "agreement_between_methods": {"the_level_lies": {"in the gap's upper half": "HSE06, DD-r²SCAN, HISS and r²SCAN"}, "the_lower_barrier_on_the_curves_is": {"the electron's": "HSE06, DD-r²SCAN, HISS and r²SCAN"}, "the_electron's_capture_is": {"not inverted": "HSE06, HISS and r²SCAN", "inverted": "DD-r²SCAN"}, "the_hole's_capture_is": {"inverted": "HSE06, DD-r²SCAN, HISS and r²SCAN"}, "range_of_λ_among_the_hybrids_as_percent_of_its_mean": 10}, "atoms_in_HSE06": {"orbital_that_takes_the_carrier": "By Löwdin's projections at x = 0.5 and one k-point, which can make like atoms differ, it has 41% on As1 (mostly s), 23% on O7 (mostly p) and 18% on O3 (mostly p), and 1% on the half of the atoms that is furthest from the defect.", "bonds_and_near_distances_that_change_most_Å_from_-2_to_-3": ["O7–As1 1.900 → 2.190", "O3–As1 1.863 → 1.967", "O2–As1 1.764 → 1.854", "Si1–O7 1.606 → 1.562", "O3–Si2 1.606 → 1.571", "O1–As1 1.644 → 1.672"], "columns": "atom | place at x = 0, in Å from the defect's middle | move to x = 1, in Å | moments at x = 0 and 1, in μB | Bader charges likewise", "nearest_atoms": ["Mg1 | 0.83 -1.08 0.90 | -0.04 0.12 -0.08 | 0.00 0.00 | 1.75 1.75", "As1 | -0.83 1.08 -0.90 | -0.13 0.14 -0.02 | 0.38 0.00 | 2.33 1.86", "O1 | 0.20 0.62 0.29 | -0.04 0.10 -0.09 | 0.05 0.00 | -1.32 -1.37", "O2 | -1.73 -0.35 -1.40 | -0.05 -0.05 0.10 | 0.05 0.00 | -1.48 -1.51", "O3 | -2.18 1.85 0.13 | -0.09 -0.13 0.33 | 0.20 0.00 | -1.44 -1.54", "O4 | 2.60 -0.85 1.52 | -0.02 0.04 -0.04 | 0.00 0.00 | -1.66 -1.65", "O5 | 0.74 -2.36 -0.48 | -0.01 -0.01 0.04 | 0.00 0.00 | -1.66 -1.65", "O6 | -0.19 -1.75 2.35 | 0.03 0.07 -0.03 | 0.00 0.00 | -1.66 -1.66", "O7 | 0.36 1.20 -2.38 | 0.16 -0.12 -0.15 | 0.23 0.00 | -1.43 -1.56", "Si1 | 0.78 2.70 -2.77 | 0.05 -0.11 -0.04 | 0.02 0.00 | 3.33 3.31", "Si2 | -1.84 3.07 1.11 | -0.04 -0.04 0.11 | 0.02 0.00 | 3.33 3.32", "O8 | -2.67 2.79 2.47 | -0.01 0.20 0.17 | 0.01 0.00 | -1.68 -1.68"]}, "curves_in_HSE06": {"columns": "x | Q in u½Å | the cell's energy in eV above its own minimum, of As_Si–Mg_Si(-2) | of As_Si–Mg_Si(-3). Brackets mark a point that the curve leaves out, as one charge's electrons are changing their state there or before it, and a dash one that wasn't obtained.", "points": ["-1.36 | -5.35 | 2.515 | –", "-0.96 | -3.77 | 1.368 | (4.788)", "-0.62 | -2.44 | 0.596 | (3.726)", "-0.31 | -1.21 | 0.147 | 2.620", "0.00 | 0.00 | 0.000 | 1.579", "0.25 | 0.99 | 0.093 | 0.890", "0.50 | 1.97 | 0.364 | 0.392", "0.75 | 2.96 | 0.793 | 0.096", "1.00 | 3.95 | 1.362 | 0.000", "1.30 | 5.13 | 2.200 | 0.132", "1.64 | 6.49 | 3.315 | 0.585", "2.01 | 7.93 | (4.406) | 1.383", "2.41 | 9.51 | – | 2.583"]}, "host_crystal": {"primitive_cell_Å": ["4.9192 0.0000 0.0000", "-2.4596 4.2602 0.0000", "0.0000 0.0000 5.4160"], "supercell_matrix": [[-2, 1, 0], [-2, -3, 0], [2, 1, 2]], "nearest_image_Å": 13, "means_over_directions_in_r²SCAN": {"optical_permittivity": 2.4, "static_permittivity": 4.5, "mean_longitudinal_optical_phonon_meV": 124}, "masses_of_one_band_and_valley_in_HSE06": {"electron": {"density_of_states": 0.49, "harmonic_mean": 0.49}, "hole": {"density_of_states": 4.2, "harmonic_mean": 3.0}}}, "notes_on_the_results": {"notes_with_values_in_HSE06_unless_they_name_another_method": ["As_Si–Mg_Si(-2) is never the lowest charge (a negative U), by at least 0.18 eV: -1 and -3 are equal at 6.44 eV from the valence band's edge.", "This As_Si–Mg_Si(-3) lies 0.03 eV above the lowest that was found at that charge. The level between the two charges' lowest states is at 6.26 eV from the valence band's edge.", "In the search for starts this pair at -3 lay above its separated parts at every Fermi level, so there it isn't bound, and would last only while they can't move.", "When the lowest As_Si–Mg_Si(-3) was given a hole, it relaxed to a state 0.73 eV above the lowest As_Si–Mg_Si(-2).", "In HSE06, DD-r²SCAN, HISS and r²SCAN the charge correction of As_Si–Mg_Si(-3) is large or fits poorly, so the level is less sure.", "A level that involves a strongly relaxed state can depend on the cell. "]}, "run_times": ["HSE06 relaxation and search for lower electronic states in our DFT code, 4 runs (144 atoms): 19 to 34 s each on one H100.", "HSE06 in our DFT code: both charges' relaxations, the points of both curves, and the searches for lower electronic states (144 atoms): 139 s on one H100.", "HSE06 relaxation of the perfect supercell, and band edges in the primitive cell, in our DFT code (144 atoms): 15 s on one H200.", "HSE06 electron–phonon couplings with the band edges in our DFT code (144 atoms): 110 s on one H100.", "DD-r²SCAN in our DFT code: both charges' relaxations, the points of both curves, and the searches for lower electronic states (144 atoms): 237 s on one H100.", "DD-r²SCAN relaxation of the perfect supercell, and band edges in the primitive cell, in our DFT code (144 atoms): 14 s on one H200.", "HISS in our DFT code: both charges' relaxations, the points of both curves, and the searches for lower electronic states (144 atoms): 197 s on one H100.", "HISS relaxation of the perfect supercell, and band edges in the primitive cell, in our DFT code (144 atoms): 24 s on one H200.", "r²SCAN in our DFT code: both charges' relaxations, the points of both curves, and the searches for lower electronic states (144 atoms): 538 s on 32 vCPUs (AMD EPYC 9755).", "r²SCAN relaxation of the perfect supercell, and band edges in the primitive cell, in our DFT code (144 atoms): 10 s on 32 vCPUs (AMD EPYC)."]}